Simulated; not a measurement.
{"material": "amorphous Ti₆₅Al₃₅ oxide", "family": "optical oxide films and glasses", "design": {"base": "Ti", "second": "Al", "second_percent": 35, "third": null, "third_percent": 0, "fourth": null, "fourth_percent": 0}, "nominal_atomic_percent": {"Al": 12.39, "O": 64.6, "Ti": 23.01}, "method": "The learned potential PET-MAD-S 1.6 cooled 6 melts of about 98 atoms (starting temperature 2900 to 3400 K) at 63 to 74 K/ps, with its pressure corrected to DFT's, to 45% of their starting temperature, and then to 300 K in a few ps. r²SCAN+rVV10 then relaxed each glass's atoms and volume at 0 K. Springs kept the hot anions from pairing. So fast a quench leaves more disorder than a real glass has, and the composition may really crystallise or unmix. VASP then calculated the cells in r²SCAN+rVV10 at one k-point, without spin. A cell counts as relaxed if no force is over 0.15 eV/Å. A learned potential proposes how the ions follow a strain or a field, and directions in which it slides are pinned. That can leave one cell's modulus a fifth too high. The moduli are Voigt's averages, an upper bound. Neighbours are counted within 1.32 times the cation's usual distance to its three nearest anions, and their means are over the cations. The mean bond length averages each kind of bond's median. The formation energy is from the elements' crystals and molecules, whose runs had their own cutoff and k-meshes, with no correction. The electrons' responses are plain r²SCAN's. The spectrum is of independent electrons on a finer mesh, with the empty bands raised by HSE06's shift. Tauc's line is fitted where α is 30,000 to 200,000 per cm, and no gap is given where it ends well below the cells' lowest transitions. The index is at 633 nm, from ε∞ in a finite field, with that spectrum's dispersion.", "check_against_measurements": {"summary": "Against measurements on dense films and bulk glasses of oxides and oxynitrides, this method's mean error, and its root-mean-square error in a change, were: density 1% low and 5% (45 cases); Young's modulus 18% low and 21% (29 cases); index 1% high and 3% (34 cases); dielectric constant κ 3% low and 37% (76 cases); Tauc gap 13% low and 23% (31 cases, and 1 with no value). Over amorphous materials of all sorts, they were 1% high and 2% for 50 bond lengths, and 1% high and 13% for 53 coordination numbers. No formation energy or thermal conductivity was compared.", "properties": {"density": {"bar": "met", "least_change_taken_as_resolved": "12%"}, "Young's modulus": {"bar": "missed, with an error in a change of 21% (23% among films), against a bar of 11% and 64% for predicting no change", "least_change_taken_as_resolved": "26%"}, "refractive index": {"bar": "missed, with an error in a change of 4.1% among films, against a bar of 3.5% and 19% for predicting no change", "least_change_taken_as_resolved": "7%"}, "dielectric constant κ": {"bar": "missed, with an error in a change of 37% (45% among films), against a bar of 15% and 90% for predicting no change", "least_change_taken_as_resolved": "57%"}, "Tauc gap": {"bar": "missed, with an error in a change of 23%, against a bar of 9% and 39% for predicting no change", "least_change_taken_as_resolved": "26%"}, "mean bond length": {"bar": "missed, with an error in a change of 2.7% among films, against a bar of 2% and 22% for predicting no change", "least_change_taken_as_resolved": "4%"}, "mean coordination number": {"bar": "missed, with an error in a change of 13% (15% among films), against a bar of 10% and 69% for predicting no change", "least_change_taken_as_resolved": "17%"}}}, "density_g_per_cm3": {"mean": 3.665, "standard_error": 0.036, "cells": 6}, "youngs_modulus_gpa": {"mean": 138.442, "standard_error": 4.649, "cells": 6}, "refractive_index": {"mean": 2.166, "standard_error": 0.01, "cells": 4}, "static_dielectric_constant": {"mean": 19.857, "standard_error": 1.012, "cells": 4}, "tauc_gap_ev": {"mean": 4.17, "standard_error": 0.039, "cells": 4}, "mean_coordination": {"mean": 5.251, "standard_error": 0.051, "cells": 6}, "mean_bond_length_angstrom": {"mean": 1.899, "standard_error": 0.002, "cells": 6}, "formation_energy_ev_per_atom": {"mean": -3.266, "standard_error": 0.003, "cells": 6}, "reuss_lower_bound_on_youngs_modulus_gpa": 129.929, "neighbours": {"Al": {"O": {"number": 4.722, "median_distance_angstrom": 1.816}}, "O": {"Al": {"number": 0.899, "median_distance_angstrom": 1.816}, "Ti": {"number": 1.976, "median_distance_angstrom": 1.936}}, "Ti": {"O": {"number": 5.533, "median_distance_angstrom": 1.936}}}, "spectrum": {"note": "Near and below the gap it includes the defect states that so fast a quench leaves.", "photon_energy_ev": [3.2, 3.7, 4.2, 4.7, 5.2, 5.7, 6.2, 6.7, 7.2], "epsilon_2": [0.0, 0.002, 0.051, 1.063, 3.242, 5.072, 5.297, 4.966, 4.531]}, "notes_on_the_results": {"remarks": ["HSE06's highest filled and lowest empty levels at Γ, which may be a defect's, lie 4.14, 4.32, 3.78, 4.24 eV apart in the cells. It puts the six levels on each side of the gap 1.22 eV further apart, on average, than r²SCAN does.", "Tauc's line is fitted to the cells' mean r²SCAN spectrum of independent electrons, raised by that much, where α is 30,000 to 200,000 cm⁻¹. α first reaches 10,000 cm⁻¹ at 4.35 eV and 100,000 cm⁻¹ at 4.75 eV.", "The cells' own indices are 2.178, 2.163, 2.184, 2.137, and those cells' mean density is 3.641 g/cm³."]}, "run_times": ["melt and quench on the learned potential PET-MAD-S 1.6, 6 runs (96 to 99 atoms): 3,731 to 5,355 s each on 4 vCPUs (AMD EPYC, Intel Xeon).", "r²SCAN+rVV10 relaxation in VASP, 6 runs (96 to 99 atoms): 1,215 to 3,074 s each on 16 vCPUs (AMD EPYC, Intel Xeon).", "r²SCAN response to a field in VASP, 4 runs (96 to 99 atoms): 789 to 1,846 s each on 16 vCPUs (AMD EPYC, Intel Xeon).", "r²SCAN+rVV10 force constants in VASP, 4 runs (96 to 99 atoms): 578 to 1,416 s each on 16 vCPUs (AMD EPYC, Intel Xeon).", "r²SCAN+rVV10 elastic constants in VASP, 6 runs (96 to 99 atoms): 891 to 3,131 s each on 16 vCPUs (AMD EPYC, Intel Xeon).", "HSE06 levels in VASP, 4 runs (96 to 99 atoms): 125 to 203 s each on 16 vCPUs (AMD EPYC, Intel Xeon).", "r²SCAN optical spectrum in VASP, 4 runs (96 to 99 atoms): 423 to 559 s each on 16 vCPUs (AMD EPYC, Intel Xeon)."]}